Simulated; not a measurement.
{"formula": "BaAl", "space_group": "P6_3/mmc", "property": "electric field gradients and quadrupole couplings", "method": {"name": "r²SCAN+rVV10", "program": "dft", "known_error": "In our tests on 74 crystals, 83 quadrupole couplings of various elements lay typically 10% from the measured ones, and within 25% four times in five, though small ones can be far off."}, "notes": ["The gradients are for atoms at rest. Vzz is the tensor's principal value of largest size. A coupling is the size of eQVzz/h, for the isotope's tabulated quadrupole moment Q (Stone, IAEA, INDC(NDS)-0833, 2021). A site's number counts its element's sites in the structure's order."], "caution": "Some of these results are doubtful; see the notes after them.", "values": {"sites": {"Ba": {"Vzz_1e21_V_per_m2": -4.08, "asymmetry": 0.0, "isotope": "137Ba", "quadrupole_coupling_size_MHz": 23.3, "highest_NQR_line_MHz": 11.6}, "Al1": {"Vzz_1e21_V_per_m2": 0.94, "asymmetry": 0.0, "Vzz_axis": "along c", "isotope": "27Al", "quadrupole_coupling_size_MHz": 3.32, "highest_NQR_line_MHz": 0.997}, "Al2": {"Vzz_1e21_V_per_m2": 0.97, "asymmetry": 0.0, "Vzz_axis": "along c", "isotope": "27Al", "quadrupole_coupling_size_MHz": 3.43, "highest_NQR_line_MHz": 1.03}}}, "structure": {"cell": {"a": 4.57, "c": 18.5}, "sites": [["Ba", "4f", "1/3", "2/3", 0.6183], ["Al", "2b", 0, 0, 0.25], ["Al", "2c", "1/3", "2/3", 0.25]], "relaxed_in": "r²SCAN+rVV10", "starting_structure": "a calculated one from the Alexandria database"}, "ground_state": {"method": "r²SCAN+rVV10", "program": "dft", "energy_above_hull_meV_per_atom": 28, "magnetic_order": "none"}, "notes_on_the_results": {"notes": ["By Löwdin's projections, Al1's p orbital along the axis of Vzz holds 0.84 electrons, and the two across it 0.77 each on average; Al2's p orbital along the axis of Vzz holds 0.83 electrons, and the two across it 0.77 each on average. These counts move charge from anions to cations, so they compare only between sites with like neighbours, and to about 0.03 electron. In our tests an imbalance of under 0.2 electron followed the gradient poorly.", "At Ba, a coarser mesh of k-points may change the gradient by up to a quarter, or by 0.04 × 10²¹ V/m² where it is small."]}, "run_times": {"this_property": ["r²SCAN+rVV10 single point with electric field gradients, 2 runs (8 atoms): 8 s (784 k-points) and 10 s (1,620 k-points) on 16 vCPUs (AMD EPYC).", "r²SCAN+rVV10 single point (8 atoms, 363 k-points): 18 s on 4 vCPUs (AMD EPYC).", "Together these used 6.0 vCPU-minutes."]}}